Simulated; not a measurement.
{"formula": "Sr11Ge4N6", "space_group": "P4/nbm", "property": "orbital make-up of the electronic states", "method": {"name": "r²SCAN, with Löwdin's projections of the states", "program": "our DFT code", "known_error": "In our tests on 61 crystals, our DFT code and VASP agreed within 0.05 eV on a centre and 1 point on a share nine times in ten, but another choice of orbitals often changes a share by 10 to 60% of itself, and typically moves a centre by 0.1 eV, or by 0.3 for an early metal's d and 0.7 for a metal's p."}, "notes": ["Our DFT code projects the states on free atoms' orbitals, made orthogonal by Löwdin's method, and our own script averages over energy, so counts and shares are approximate.", "A shell's centre is the mean energy of the middle 80% of its filled states, over all its element's atoms, and its marks are the means around their 10% and 90% points. Its count includes its share of the bonds, so a formally empty shell has one too.", "What a shell has below the lowest energy that is counted, as in the 2s bands of N, O and F, is left out, so its count can be short.", "Energies are from the valence-band top, and states are counted down to −12 eV, or −17 for Ge 4s. A shell may have gaps between its marks, so its centre is a mean and needn't be a level. Weight in a distant band can pull a mark far out, and the centre too.", "The shares of the highest filled and the lowest empty state are means over any states that are degenerate with them. Those within 0.3 eV can differ, since a flatter band nearby can outweigh that state.", "The rest of the states lies in shells that aren't named, such as most elements' outer s, or in no orbital, as between the atoms. Most metals' empty p shells aren't projected on, so their neighbours' counts and shares take in part of that weight.", "The empty d shell of Sr is projected on for the shares, and not for the counts.", "The d shell of Sr is wide enough to take in part of the neighbours' states, so its weight in the filled states can be too high."], "caution": "The crystal's structure or ground state is in some doubt; see the notes after the results.", "structure": {"origin_choice": 2, "cell": {"a": 7.275, "c": 18.759}, "sites": [["Sr", "2a", 0.25, 0.25, 0], ["Sr", "4g", 0.25, 0.25, 0.2736], ["Sr", "8m", 0.0304, 0.9696, 0.1295], ["Sr", "8m", 0.0781, 0.9219, 0.5995], ["Ge", "2b", 0.25, 0.25, 0.5], ["Ge", "2c", 0.75, 0.25, 0], ["Ge", "4h", 0.75, 0.25, 0.2584], ["N", "4g", 0.25, 0.25, 0.144], ["N", "8m", 0.106, 0.894, 0.3166]], "relaxed_in": "r²SCAN", "starting_structure": "a measured one from the Crystallography Open Database"}, "values": {"filled_shells": {"Ge 4s": {"electrons_per_atom": 1.6, "centre_eV": -7.28, "lower_mark_eV": -11.8, "upper_mark_eV": -5.1}, "Ge 4p": {"electrons_per_atom": 3.2, "centre_eV": -1.5, "lower_mark_eV": -4.0, "upper_mark_eV": -0.4}, "N 2p": {"electrons_per_atom": 4.6, "centre_eV": -2.38, "lower_mark_eV": -4.4, "upper_mark_eV": -1.1}}, "shares_within_0.3_eV_of_the_valence_band_top_percent": {"Ge 4p": 58, "Sr 4d": 36, "N 2p": 2, "the rest": 3}, "shares_within_0.3_eV_of_the_conduction_band_bottom_percent": {"Sr 4d": 41, "Ge 4p": 29, "N 2p": 22, "the rest": 8}, "shares_of_the_highest_filled_state_percent": {"Ge 4p": 61, "Sr 4d": 33, "N 2p": 4, "the rest": 3}, "shares_of_the_lowest_empty_state_percent": {"Sr 4d": 45, "Ge 4p": 26, "N 2p": 20, "the rest": 10}}, "ground_state": {"method": "r²SCAN", "program": "our DFT code", "energy_above_hull_meV_per_atom": 8, "magnetic_order": "none"}, "notes_on_the_results": {"notes": ["The remaining notes are on the crystal's structure and ground state.", "In r²SCAN, a gap as narrow as this crystal's is often half the real one, or less."]}, "run_times": {"this_property": ["Our DFT code, r²SCAN single point with density of states, 2 runs (42 atoms, 48 k-points, 192-point k-mesh for the density of states): 1.7 to 2.2 min each on 16 vCPUs (AMD EPYC).", "Of these, the runs added for the analysis of the shells (methods run: r²SCAN) used 27 vCPU-minutes.", "Of these, the runs added for the analysis of the band edges (methods run: r²SCAN) used 35 vCPU-minutes.", "A calculation may also rest on runs that weren't added for it."]}}